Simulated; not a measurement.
{"formula": "Yb2CuGe4O12", "space_group": "P-1", "property": "refractive index and optical absorption", "method": {"name": "r²SCAN by independent particles, moved to HSE06's gap, without excitons, local fields, phonons or spin–orbit coupling", "program": "dft", "known_error": "We have no test on compounds of ytterbium, and in our tests on 54 other crystals with direct gaps over 1.2 eV, it missed the refractive index measured below the gap by 3% on average."}, "notes": ["Spin–orbit coupling, which is left out, splits a partly filled f shell, and may change the gap and this spectrum markedly.", "The onsets share the error of HSE06's gap. In our tests on 44 magnetic insulators of 3d metals, HSE06 missed the measured gap, mostly an edge of absorption, by 0.7 eV on average, and was usually too wide.", "Coordinates of k are in the reciprocal axes of the conventional cell.", "The remaining notes are on the crystal's structure and ground state.", "r²SCAN binds trivalent Yb too weakly, by about 0.6 eV for each Yb atom beyond its usual error, and divalent YbCl₂ by 0.4, in our tests against measurement. It also puts Yb's filled 4f levels too high, which narrows the gap of a compound of divalent Yb or closes it. r²SCAN binds monovalent Cu in oxides too weakly against divalent Cu and the metal, by about 0.1 eV for each Cu atom in our test against measurement. So it makes Cu₂O unstable against CuO and Cu, though the real one is stable.", "Beside the open 4f shell of trivalent Ce, Eu or Yb, the gap in r²SCAN usually opens at the 4f levels, and was 4 to 8 times too narrow in our tests on five oxides.", "r²SCAN can choose the wrong magnetic order, or give one to a crystal that really has none."], "caution": "Some of these results are doubtful; see the notes after them.", "structure": {"cell": {"a": 4.934, "b": 7.105, "c": 7.798, "alpha": 66.87, "beta": 87.61, "gamma": 77.63}, "sites": [["Yb", "2i", 0.0458, 0.7695, 0.4528], ["Cu", "1a", 0, 0, 0], ["Ge", "2i", 0.4206, 0.382, 0.7904], ["Ge", "2i", 0.4616, 0.1639, 0.2235], ["O", "2i", 0.2505, 0.0142, 0.7973], ["O", "2i", 0.2234, 0.4241, 0.5955], ["O", "2i", 0.2494, 0.7709, 0.1949], ["O", "2i", 0.2681, 0.3016, 0.008], ["O", "2i", 0.2258, 0.0661, 0.3891], ["O", "2i", 0.4024, 0.6587, 0.7141]], "relaxed_in": "r²SCAN", "starting_structure": "a calculated one from the Materials Project"}, "values": {"refractive_index_at_long_wavelengths": 1.71, "electronic_permittivity": 2.94, "refractive_index_at_589_nm": 1.73, "refractive_index_at_589_nm_by_polarisation": {"at 34° from b": 1.69, "at 50° from c": 1.75, "at 48° from c": 1.75}, "birefringence_at_long_wavelengths": 0.062, "birefringence_at_589_nm": 0.066, "abbe_number": 62, "onset_of_direct_absorption_at_1_per_μm_eV": 4.6, "onset_above_band_gap_eV": 0.29, "onset_of_direct_absorption_at_10_per_μm_eV": 4.73, "direct_absorption_at_589_nm_per_μm": 0, "efficiency_of_an_ideal_solar_cell_0.5_μm_thick_by_direct_absorption_percent": 0.0}, "ground_state": {"method": "r²SCAN", "program": "dft", "energy_above_hull_meV_per_atom": 46, "magnetic_order": "ferrimagnetic", "kind_of_order_is_decided_in_this_method": false}, "notes_on_the_results": {"notes": ["The shift to HSE06's gap, of 3.94 eV, is probably set by d or f levels. It would then be false for the other transitions, and this spectrum far from the real one.", "Every transition is moved up by 3.94 eV, which makes the least direct gap 4.59 eV, as in HSE06. The band gap in HSE06 is 4.31 eV, and without a phonon or the flip of a spin nothing is absorbed between the two.", "The transition across r²SCAN's least direct gap, at a point near k = (0.42, 0.64, 0.29), is forbidden or nearly so: its Kane energy 2|p|²/m is under 0.01 eV. No transition at that point up to 3.0 eV higher has a mean Kane energy of 1 eV.", "Some polarisation reaches 1 per μm at 4.59 eV, and at 4.69 eV all of them do, a spread of 0.09 eV. The first polarisation lies at 48° from b and the last at 27° from a, 80° apart.", "Up to 12 eV, the mean ε₂, smoothed, has peaks of 0.60 at 4.8 eV and 0.67 at 7.1 eV.", "The shift exceeds the gap that it corrects, so the strength of the absorption near the edge is uncertain. Where that absorption is strong, the index is uncertain too, even at long wavelengths. In a magnet one shift for all transitions is crude, and those within an ion's own shell, which colour many such crystals, are missing. r²SCAN misplaces the f levels of Yb, so the transitions from or to them are unreliable.", "The remaining notes are on the crystal's structure and ground state.", "The magnetic order is undecided, since the lowest states are too close to rank with confidence."]}, "run_times": {"this_property": ["HSE06 single point with band energies, 2 runs (19 atoms, 40 k-points, bands at 7 k-points, spin-polarised): 15 to 19 min each on 16 vCPUs (AMD EPYC).", "PBEsol+U single point, 2 runs (19 atoms, 12 k-points, spin-polarised): 29 to 39 s each on 4 vCPUs (AMD EPYC).", "PBEsol+U search for the lowest filling of the orbitals (19 atoms, 12 k-points, spin-polarised, light settings): 33 s on 4 vCPUs (AMD EPYC).", "r²SCAN single point with independent-particle optics, 2 runs (19 atoms, 160 k-points, spin-polarised): 7.4 min (1 k-point for the optics, 35 empty bands) and 12 min (65 empty bands) on 16 vCPUs (AMD EPYC).", "Together these used 14 vCPU-hours."]}}